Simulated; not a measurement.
{"formula": "Mn2ZrS4", "space_group": "P4_122", "property": "effective masses", "method": {"name": "r²SCAN without spin–orbit coupling or phonons, as the bare bands' conductivity masses, averaged over each edge's carriers at 300 K", "program": "The DFT code and BoltzTraP2 26.3.1", "known_error": "We have no test on magnets, whose masses depend strongly on the functional."}, "notes": ["A carrier's mass is the harmonic mean over directions.", "The distance to the next band is the least at one k-point, among the states within 0.1 eV of the edge.", "A density-of-states mass is that of one band with both spins which would hold as many carriers.", "The moments are held in their order, which a real crystal may have lost at 300 K. Another order, even of nearly the same energy, can halve or double a heavy mass.", "The remaining notes are on the crystal's structure and ground state.", "r²SCAN can choose the wrong magnetic order, or give one to a crystal that really has none."], "caution": "Some of these results are doubtful; see the notes after them.", "structure": {"cell": {"a": 7.469, "c": 10.508}, "sites": [["Mn", "4a", 0, 0.2458, 0], ["Mn", "4c", 0.2497, 0.2497, 0.375], ["Zr", "4b", 0.5, 0.2336, 0], ["S", "8d", 0.0104, 0.2484, 0.7558], ["S", "8d", 0.2534, 0.4857, 0.9942]], "relaxed_in": "r²SCAN", "starting_structure": "a calculated one from the Alexandria database"}, "values": {"electron_mass_mₑ": 0.42, "electron_masses_by_direction_mₑ": {"in the ab plane": 0.43, "along c": 0.39}, "electron_density_of_states_mass_mₑ": 0.24, "effective_density_of_conduction_states_at_300_K_per_cm3": 3e+18, "conduction_bottom_at": "Γ", "distance_to_the_next_conduction_band_of_its_spin_eV": 0.49, "distance_to_the_conduction_bottom_of_the_other_spin_eV": 0.45, "hole_mass_mₑ": 1.1, "hole_masses_by_direction_mₑ": {"in the ab plane": 0.82, "along c": 3.5}, "hole_density_of_states_mass_mₑ": 0.74, "effective_density_of_valence_states_at_300_K_per_cm3": 1.6e+19, "valence_top_at": "Γ", "distance_to_the_next_valence_band_of_its_spin_eV": 0.0, "distance_to_the_valence_top_of_the_other_spin_eV": 0.41}, "ground_state": {"method": "r²SCAN", "program": "dft", "energy_above_hull_meV_per_atom": 21, "magnetic_order": "ferrimagnetic"}, "notes_on_the_results": {"notes": ["The gap of these bands, 0.36 eV, is well under HSE06's, 1.18, so their edges may be other states than the real ones, or have other shapes.", "The real crystal may be a metal, without these band edges.", "The remaining notes are on the crystal's structure and ground state.", "Without a U, the gap in r²SCAN of a compound with moments on an open d shell can be several times too narrow."]}, "run_times": {"this_property": ["r²SCAN single point with band energies, 8 runs (28 atoms, 64 k-points, spin-polarised): from 36 s (bands at 19 k-points) to 3.2 min (bands at 160 k-points) on 16 vCPUs (AMD EPYC), summing to 17 min.", "BoltzTraP2, band interpolation and Boltzmann transport (28 atoms, 11 bands, 175 irreducible k-points): 5 s on 4 vCPUs (AMD EPYC).", "Together these used 4.4 vCPU-hours."]}}